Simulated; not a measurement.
{"formula": "Rb4Th2(P2Se6)3", "space_group": "P-1", "property": "effective masses", "method": {"name": "r²SCAN+rVV10 without spin–orbit coupling or phonons, as the bare bands' conductivity masses, averaged over each edge's carriers at 300 K", "program": "The DFT code and BoltzTraP2 26.3.1"}, "notes": ["A carrier's mass is the harmonic mean over directions.", "The distance to the next band is the least at one k-point, among the states within 0.1 eV of the edge.", "In reality an actinide's 5f bands are much changed by spin–orbit coupling and by correlation, which are left out, so the figures for any edge that is made of them are only a rough guide.", "Coordinates of k are in the reciprocal axes of the conventional cell.", "The remaining notes are on the crystal's structure and ground state.", "A measured crystal that otherwise matches it is reported with a distortion to a lower symmetry, which the calculated one lacks.", "The gap in r²SCAN+rVV10 is typically 20 to 30% too narrow, by our tests."], "caution": "Some of these results are doubtful; see the notes after them.", "structure": {"cell": {"a": 10.3, "b": 10.546, "c": 16.693, "alpha": 90.4, "beta": 107.74, "gamma": 91.85}, "sites": [["Rb", "2i", 0.0239, 0.2521, 0.0321], ["Rb", "2i", 0.2585, 0.3186, 0.3705], ["Rb", "2i", 0.296, 0.8296, 0.6522], ["Rb", "2i", 0.4541, 0.7394, 0.9597], ["Th", "2i", 0.1948, 0.7755, 0.2784], ["Th", "2i", 0.2266, 0.2813, 0.6705], ["P", "2i", 0.0444, 0.9579, 0.7739], ["P", "2i", 0.0704, 0.5764, 0.4906], ["P", "2i", 0.2154, 0.085, 0.8512], ["P", "2i", 0.2739, 0.5695, 0.1218], ["P", "2i", 0.4599, 0.4948, 0.2152], ["P", "2i", 0.4911, 0.9285, 0.4466], ["Se", "2i", 0.0053, 0.9419, 0.351], ["Se", "2i", 0.0126, 0.2454, 0.4858], ["Se", "2i", 0.0313, 0.5647, 0.3518], ["Se", "2i", 0.0996, 0.7644, 0.7789], ["Se", "2i", 0.1105, 0.2711, 0.8271], ["Se", "2i", 0.1139, 0.0019, 0.1673], ["Se", "2i", 0.1237, 0.5171, 0.1871], ["Se", "2i", 0.2448, 0.4886, 0.0001], ["Se", "2i", 0.2734, 0.0296, 0.9793], ["Se", "2i", 0.2725, 0.5155, 0.5657], ["Se", "2i", 0.2945, 0.1129, 0.5379], ["Se", "2i", 0.2959, 0.7768, 0.1279], ["Se", "2i", 0.3574, 0.4507, 0.8195], ["Se", "2i", 0.3692, 0.7668, 0.4687], ["Se", "2i", 0.3741, 0.0831, 0.7886], ["Se", "2i", 0.3789, 0.0112, 0.3269], ["Se", "2i", 0.4181, 0.2947, 0.2186], ["Se", "2i", 0.468, 0.6175, 0.3277]], "relaxed_in": "r²SCAN+rVV10", "starting_structure": "a measured one from the Crystallography Open Database"}, "values": {"electron_mass_mₑ": 4.5, "electron_masses_by_direction_mₑ": {"at 5° from [1−10]": 1.8, "at 7° from the normal to the ab plane": 13, "at 8° from [110]": 20}, "electron_density_of_states_mass_mₑ": 5.4, "effective_density_of_conduction_states_at_300_K_per_cm3": 3.1e+20, "conduction_bottom_at": "near k = (0.25, −0.19, 0.24)", "distance_to_the_next_conduction_band_eV": 0.01, "hole_mass_mₑ": 2.3, "hole_masses_by_direction_mₑ": {"at 7° from [110]": 1.2, "at 5° from [1−10]": 2.2, "normal to the ab plane": 49}, "hole_density_of_states_mass_mₑ": 3.5, "effective_density_of_valence_states_at_300_K_per_cm3": 1.6e+20, "valence_top_at": "zone-boundary point k = (0, 0, 0.5)", "distance_to_the_next_valence_band_eV": 0.0}, "ground_state": {"method": "r²SCAN+rVV10", "program": "dft", "energy_above_hull_meV_per_atom": 0, "magnetic_order": "none"}, "notes_on_the_results": {"notes": ["The remaining notes are on the crystal's structure and ground state.", "The crystal's relaxation began in space group P1 with 60 atoms in the primitive cell, and ended within 0.03 Å of the higher symmetry of space group P-1."], "on_the_method": {"known_error": "We have no test on bands as narrow as its electrons', whose masses depend strongly on the functional, and whose real carriers often hop as small polarons."}}, "run_times": {"this_property": ["r²SCAN+rVV10 single point with band energies, 6 runs (60 atoms, 9 k-points): from 23 s (bands at 1 k-point) to 30 min (bands at 320 k-points) on 16 vCPUs, summing to 63 min.", "BoltzTraP2, band interpolation and Boltzmann transport (60 atoms, 15 bands, 416 irreducible k-points): 3 s on 4 vCPUs (Intel Xeon).", "Together these used 17 vCPU-hours."]}}